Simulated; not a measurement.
{"formula": "Rb2UCl5", "space_group": "Pnma", "property": "a calculation that gave no result", "of": {"calculation": "the electrons' response", "settings": {"functional": "hse06"}}, "method": {"name": "the electrons' response in HSE06, for the crystal as relaxed in r²SCAN+U (U = 1 eV on uranium)", "program": "dft"}, "notes": ["The remaining notes are on the crystal's structure and ground state.", "The ground state's moments on uranium are the spins alone, without the orbital moments that spin–orbit coupling brings. The real moments on uranium, and their order, may be quite different, or they may vanish.", "In our tests on UO₂, CeO₂ and CeF₃, the gap in r²SCAN+U was about 1 to 3 eV too narrow (against the measured gaps in Chen and Kaltsoyannis, J. Phys. Chem. C 126, 11426, 2022; Lukens et al., Chemical Science, 2023; and Itoh et al., Journal of Luminescence, 2009).", "With spin–orbit coupling a gap in r²SCAN+U is usually too narrow, so it needn't be nearer the real one than the gap without.", "r²SCAN+U can choose the wrong magnetic order, or give one to a crystal that really has none."], "caution": "The crystal's structure or ground state is in some doubt; see the notes after the results.", "structure": {"cell": {"a": 13.232, "b": 9.002, "c": 8.231}, "sites": [["Rb", "8d", 0.1711, 0.0058, 0.0532], ["U", "4c", 0.0039, 0.25, 0.5714], ["Cl", "4c", 0.0089, 0.25, 0.9142], ["Cl", "4c", 0.1781, 0.25, 0.3779], ["Cl", "4c", 0.2991, 0.25, 0.8399], ["Cl", "8d", 0.0763, 0.5419, 0.6614]], "relaxed_in": "r²SCAN+U (U = 1 eV on uranium)", "starting_structure": "a calculated one from the Materials Project"}, "ground_state": {"method": "r²SCAN+U", "program": "dft", "energy_above_hull_meV_per_atom": 0, "magnetic_order": "ferromagnetic", "kind_of_order_is_decided_in_this_method": false}, "notes_on_the_results": {"notes": ["The electrons, or their response, did not reach self-consistency.", "The remaining notes are on the crystal's structure and ground state.", "The magnetic order is undecided, since the lowest states are too close to rank with confidence.", "The ground state's band edges weren't searched for again with spin–orbit coupling, so its gap with that may be too wide."]}, "run_times": {"this_calculation": ["HSE06 single point (32 atoms, 8 k-points, spin-polarised): 33 min on 16 vCPUs (AMD EPYC).", "HSE06 DFPT permittivity and Born charges with their ground state, stopped by an error, 2 runs (32 atoms, 8 k-points, spin-polarised): 3.8 to 5.5 h each on 32 vCPUs (AMD EPYC).", "Together these used 306 vCPU-hours."]}}